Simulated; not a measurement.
{"formula": "Bi12TiO20", "space_group": "I23", "property": "relaxed structure and ground state", "method": {"name": "PBEsol", "program": "dft", "in_general": "The crystal is relaxed with density functional theory in a plane-wave PAW code, using PBEsol, a GGA functional, with spin. DFT starts from a learned potential's guess (PET-MAD or PET-OMat) where that lies near the starting structure, and from the starting structure too where the guess goes far. A few collinear magnetic orders are tried wherever a moment survives, and the relaxation keeps the starting symmetry unless such an order lowers it. All this is at 0 K, for perfectly ordered crystals, without zero-point energy, spin–orbit coupling, a Hubbard U or long-range dispersion forces.", "caveats": ["Spin–orbit coupling, which is left out, may narrow this gap. In our tests on 266 insulators with bismuth, pooled over methods from PBE and r²SCAN to hybrids and G₀W₀, it took 0.45 eV off the gap in the median, and up to 1.7."]}, "values": {"volume_Å3_per_atom": 15.8, "density_g_per_cm3": 9.16, "formation_energy_eV_per_atom": -1.429, "band_gap_eV": 2.27, "least_direct_gap_eV": 2.7, "magnetic_order": "none"}, "structure": {"cell": {"a": 10.141}, "sites": [["Bi", "24f", 0.0145, 0.1761, 0.3194], ["Ti", "2a", 0, 0, 0], ["O", "8c", 0.1942, 0.1942, 0.1942], ["O", "8c", 0.3961, 0.3961, 0.3961], ["O", "24f", 0.011, 0.3679, 0.7522]], "relaxed_in": "PBEsol", "starting_structure": "a calculated one from the Materials Project", "before_relaxation": {"space_group": "I23", "cell": {"a": 10.18}, "sites": [["Bi", "24f", 0.0148, 0.1766, 0.3195], ["Ti", "2a", 0, 0, 0], ["O", "8c", 0.1941, 0.1941, 0.1941], ["O", "8c", 0.3961, 0.3961, 0.3961], ["O", "24f", 0.0114, 0.3679, 0.7515]]}}, "notes_on_the_results": {"notes": ["Relaxed Bi₁₂TiO₂₀: space group I23, 33 atoms in the primitive cell, 15.80 Å³ per atom, 9.16 g/cm³", "Neighbours: Bi has 5 O (3 at 2.09 to 2.23 and 2 at 2.56 to 2.60 Å) [1 more O at 3.07 Å]. Ti has 4 O at 1.82 Å [TiO₄ tetrahedron]. O1 has 3 Bi at 2.23 Å. O2 has 1 Ti at 1.82 Å and 3 Bi at 2.60 Å. O3 has 3 Bi (1 at 2.09, 1 at 2.23 and 1 at 2.56 Å, the nearest two 118° apart). The shortest Bi–Bi distance is 3.58 Å and Bi–Ti 3.70 Å.", "Formation energy: −1.429 eV per atom, from rhombohedral Bi (space group R-3m), ω-Ti (space group P6/mmm; PBEsol puts this form 14 meV per atom lower than hcp Ti) and O₂ molecules.", "Magnetism: no moments survive from a start with parallel spins.", "Band gap (PBEsol): 2.27 eV, indirect, from Γ to H. The least direct gap is 2.70 eV, at a point near k = (0.61, 0.07, 0). Spin–orbit coupling, which is left out, may narrow this gap. In our tests on 266 insulators with bismuth, pooled over methods from PBE and r²SCAN to hybrids and G₀W₀, it took 0.45 eV off the gap in the median, and up to 1.7. Here k is in the reciprocal axes of the conventional cell."]}, "run_times": {"this_calculation": ["The learned potential PET-MAD, first guess at the structure, which DFT may not use (33 atoms): 13 s on 4 vCPUs (AMD EPYC).", "PBEsol single point (33 atoms, 3×3×3 k-mesh, spin-polarised): 33 s on 4 vCPUs (AMD EPYC).", "PBEsol relaxation (33 atoms, 3×3×3 k-mesh, 10 steps): 2.8 min on 4 vCPUs (AMD EPYC).", "PBEsol relaxation (33 atoms, 5×5×5 k-mesh, 2 steps): 18 s on 16 vCPUs (AMD EPYC).", "PBEsol single point with band energies, 2 runs (33 atoms, 3×3×3 k-mesh): 24 s (bands at 37 k-points) and 42 s (bands at 25 k-points) on 16 vCPUs.", "PBEsol single point with band energies (33 atoms, 3×3×3 k-mesh, bands at 19 k-points): 61 s on 4 vCPUs (AMD EPYC).", "Together these used 41 vCPU-minutes."]}}